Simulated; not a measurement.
{"formula": "NaSnVO5", "space_group": "C2/c", "property": "refractive index and optical absorption", "method": {"name": "r²SCAN by independent particles, moved to HSE06's gap, without excitons, local fields, phonons or spin–orbit coupling", "program": "dft", "known_error": "In our tests on 54 crystals with direct gaps over 1.2 eV, it missed the refractive index measured below the gap by 3% on average, while Abbe numbers were about a quarter too high, and absorption near the edge was often only half the measured."}, "notes": ["The onsets share the error of HSE06's gap. In our tests on 25 oxides of early transition metals to which it gave 2 to 4 eV, HSE06 missed the measured gap, mostly an edge of absorption, by 0.4 eV on average, and was usually too wide.", "Coordinates of k are in the reciprocal axes of the conventional cell.", "The remaining notes are on the crystal's structure and ground state.", "In a chromate or an alkali metal's vanadate, the gap in r²SCAN can be too wide, as four were by 15 to 23% in our tests."], "values": {"refractive_index_at_long_wavelengths": 1.93, "electronic_permittivity": 3.73, "refractive_index_at_589_nm": 1.98, "refractive_index_at_589_nm_by_polarisation": {"at 13° from a": 1.94, "at 37° from c": 1.98, "along b": 2.02}, "birefringence_at_long_wavelengths": 0.076, "birefringence_at_589_nm": 0.085, "abbe_number": 25, "onset_of_direct_absorption_at_1_per_μm_eV": 4.42, "onset_above_band_gap_eV": 0.6, "onset_of_direct_absorption_at_10_per_μm_eV": 4.8, "direct_absorption_at_589_nm_per_μm": 0, "efficiency_of_an_ideal_solar_cell_0.5_μm_thick_by_direct_absorption_percent": 0.0}, "structure": {"cell": {"a": 6.953, "b": 9.09, "c": 7.266, "beta": 113.26}, "sites": [["Na", "4e", 0, 0.3285, 0.25], ["Sn", "4a", 0, 0, 0], ["V", "4e", 0, 0.677, 0.25], ["O", "4e", 0, 0.0811, 0.25], ["O", "8f", 0.103, 0.2108, 0.6227], ["O", "8f", 0.1857, 0.4361, 0.9133]], "relaxed_in": "r²SCAN", "starting_structure": "a calculated one from the Alexandria database"}, "ground_state": {"method": "r²SCAN", "program": "dft", "energy_above_hull_meV_per_atom": 21, "magnetic_order": "none"}, "notes_on_the_results": {"notes": ["Every transition is moved up by 1.19 eV, which makes the least direct gap 3.82 eV, as in HSE06. That is also its band gap.", "The transition across r²SCAN's least direct gap, at the zone-boundary point k = (0, 1, 0), is forbidden or nearly so: its Kane energy 2|p|²/m is under 0.01 eV. The first transition at that point whose mean Kane energy is 1 eV or more lies 1.65 eV higher.", "Direct absorption that is under 1 per μm, but can still matter in a thick piece, begins at the least direct gap of 3.82 eV.", "Some polarisation reaches 1 per μm at 4.37 eV, and at 4.58 eV all of them do, a spread of 0.21 eV. The first polarisation lies at 27° from a and the last along b, 90° apart.", "Up to 11 eV, the mean ε₂, smoothed by 0.1 eV, has peaks of 4.6 at 5.7 eV, 5.4 at 7.8 eV and 4.5 at 8.9 eV."]}, "run_times": {"this_property": ["HSE06 single point with band energies (16 atoms, 45 k-points, bands at 5 k-points): 25 s on 16 vCPUs (Intel Xeon).", "r²SCAN single point with independent-particle optics (16 atoms, 84 k-points, 123 bands, k·p interpolation between the k-points): 77 s on 4 vCPUs (Intel Xeon).", "r²SCAN single point with independent-particle optics (16 atoms, 84 k-points, 1 k-point for the optics, 36 empty bands): 31 s on 4 vCPUs (Intel Xeon).", "Together these used 14 vCPU-minutes."]}}